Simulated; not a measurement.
{"formula": "Sr2Mg3", "space_group": "Cmce", "property": "optical response and colour of a metal", "method": {"name": "r²SCAN", "program": "dft", "known_error": "In our tests on 21 metals, its reflectance near 633 nm missed the measured one by 4 percentage points in the median, but by 19 to 28 in copper, TiN and AuAl₂, and in an earlier test by 38 in VN."}, "notes": ["The spectrum is that of independent particles, without local fields or spin–orbit coupling. The free electrons' damping isn't calculated, but taken as 0.1 eV. The transitions between bands are smeared by 0.1 eV, and their lifetimes, which would smooth peaks and dips, are left out.", "A reflectance is a flat surface's at normal incidence, and the colour is that of its mirror reflection in daylight. They and ε are means over polarisations. The film is free-standing and has that mean ε, and the sunlight is AM1.5G. The sphere is far smaller than the wavelength, and a value for a range is a mean over photon energy.", "The lowest plasmon is taken as the first energy at which ε₁ rises through zero with an ε₂ under 2, or under 5 if that zero is sharp. The strongest peak of energy loss can lie far higher. Over 8 eV ε₁ often grazes zero, so the plasmon can be many eV wide, and another zero could have counted. Its energy hasn't been tested against measurement."], "values": {"unscreened_plasma_energy_of_free_electrons_eV": 3.59, "least_unscreened_plasma_energy_over_polarisations_eV": 2.84, "polarisation_of_plasmon_and_onset": "along a", "lowest_plasmon_eV": 8.95, "interband_onset_eV": null, "reflectance_percent": {"450 nm": 61, "550 nm": 71, "633 nm": 77, "650 nm": 78}, "permittivity_at_633_nm": {"ε1": -11, "ε2": 5.9}, "interband_ε2": {"0.5 eV": 83, "0.75 eV": 53, "1 eV": 30, "1.25 eV": 18, "1.5 eV": 10, "2 eV": 5.5, "3 eV": 3.8, "5 eV": 1.9}, "plasmonic_quality_−ε1/ε2_at_633_nm": 1.8, "colour_CIELAB": {"L*": 87, "a*": 1, "b*": 8, "C*": 8}, "sunlight_absorbed_by_an_opaque_piece_percent": 25, "daylight_through_a_10_nm_film_percent": 52, "width_of_hyperbolic_range_eV": 0.0, "absorption_of_a_small_sphere_in_water_um2_per_um3": {"400 to 700 nm": 43, "700 to 1350 nm": 3.9}, "mean_interband_ε2_from_800_to_2500_nm": 35}, "structure": {"cell": {"a": 6.323, "b": 11.926, "c": 9.472}, "sites": [["Sr", "8f", 0, 0.1599, 0.4031], ["Mg", "4a", 0, 0, 0], ["Mg", "8e", 0.25, 0.4084, 0.25]], "relaxed_in": "r²SCAN", "starting_structure": "a calculated one from the Alexandria database"}, "ground_state": {"method": "r²SCAN", "program": "dft", "energy_above_hull_meV_per_atom": 65, "magnetic_order": "none"}, "notes_on_the_results": {"notes": ["The free electrons' plasma energy is 3.59 eV (3.9 along a, 2.8 along b and 3.9 along c). The plasmon is given for light polarised along a, where the crystal conducts best. With the transitions between bands, the lowest plasmon lies at 8.95 eV, where that polarisation's ε₁ rises through zero and ε₂, with the free electrons' part, is 0.27.", "For light polarised along a, the ε₂ of the transitions between bands is already over 1 at 0.3 eV, the lowest energy that is looked at, so no onset is given. A clear window, in which it stays under 1 just above the plasmon, is looked for only where the plasmon lies under 5 eV.", "At 633 nm, by axis, ε is −14 + 4.3i along a, −9.3 + 9.2i along b and −8.4 + 4.1i along c. Depending on the polarisation, it reflects 86% along a, 67% along b and 76% along c, a contrast of 19 points.", "Between 0.5 and 5 eV, a small sphere of it in water absorbs with its most prominent peak at 3.77 eV, where its cross-section for each volume is 146 μm² per μm³ and ε is −2.9 + 1.9i for the polarisation that absorbs most. The sphere's plasmon needs ε₁ near −3.5 and a small ε₂."]}, "run_times": {"this_property": ["r²SCAN single point with independent-particle optics (10 atoms, 180 k-points, 90-point k-mesh for the optics, 167 bands, k·p interpolation between the k-points): 3.1 min on 4 vCPUs (Intel Xeon)."]}}